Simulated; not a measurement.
{"step": "WF6* → WF5* + F*", "covered_by": "H*, 9 in the cell, or 7.2 a nm²", "face": "tetragonal WSi₂(112)", "about": "Part of a network of reactions for the thermal atomic layer deposition of WSi2 on itself. The slab was cut from the crystal at rev-vdW-DF2's lattice (a = 3.226, c = 7.858 Å), and is 8.4 Å thick, with its lowest 57% of atoms held and Si outermost. In rev-vdW-DF2 it had the lowest surface energy of 19 endings of 9 low-index faces that aren't polar, each in its smallest cell, at chemical potentials midway between those of the film's equilibria with its two neighbouring solids. In rev-vdW-DF2's tests of this slab with Cl, CO and an adatom, a finer k-mesh than the energies' moved an energy of adsorption by up to 0.005 eV (0.3%), a wider cell (where the site was the same) by 0.04 eV (2.4%), and more held layers by 0.09 eV (5.5%), where the percentages are of those energies' mean size. Its outer atoms shift off their symmetric places, in patterns that lie within 0.02 eV a cell of one another. The film is taken to be this form of the crystal, though it may grow in another, or be amorphous.", "method": "Plane-wave PAW DFT in our DFT code. rev-vdW-DF2 made the structures and vibrations, from starts that learned potentials proposed, and r²SCAN+rVV10, optB88-vdW and RPBE are single points on those structures. optB88-vdW is close kin to rev-vdW-DF2, so their agreement shows little. RPBE has no dispersion, so it binds large fragments too weakly, to the slab and to each other. A star marks what is adsorbed. Energies are electronic, with no zero-point energy unless they say so. PET-MAD ran with D3 dispersion. The slab is W24Si60, with its lowest 48 atoms held, in a cell of 1.24 nm² by 27.5 Å, with a dipole correction. Its k-mesh is 2×2 shifted for structures and 3×3 for energies, which are extrapolated from a Gaussian smearing of 0.2 eV. Each energy had a search for lower electronic states. rev-vdW-DF2's also tested for a magnet, and the other methods have spin only where it found one. In a bond or a structure the slab's atoms are marked (s) and the layer's (l), and z is from the slab's highest atom under the layer alone. Atoms count as bonded within 1.22 times the sum of their covalent radii plus 0.1 Å, and hollows of different stacking aren't told apart. Wavenumbers are with the slab held still, so by the reduced mass the stretch of a bond to one of its atoms is too low, by up to about half where that atom is much the lighter. The layer is held still too, so the stretch of a heavy atom's bond to one of its light atoms can be several times too low. The layer's copies are spectators, and whatever the equation names is added to them. Every structure has that same count, which stay whole on the slab but are arranged anew, and its energy is taken against the layer alone, as its own search arranged it, which needn't be the lowest way. What is added can squeeze the spectators into the rest of a small cell, which can cost more than on a wide face at this coverage. Only a metal atom that is added, bare or in a complex, may bond to spectators, and not if one of its ligands is their like. Any other bond to one counts as another species, and so as another step. Whether such a layer would form, or last at a process's temperature, isn't tested here. Each reactant and product is at its lowest found, in a cell of its own with the whole layer. But WF6* was sought by landing the free molecule, so a lower form may lie behind a barrier. A path may pass through such a form, and the values still count from the given one.", "the_layer_alone_in_rev-vdW-DF2": {"copies_by_their_bonds": {"H to 1 Si": 6, "H to 1 W": 3}}, "search": "The learned potential PET-MAD began 18 scans and 40 guesses with the bonds half made, tried tops in 64 further arrangements of the spectators, and refined the lowest. DFT tried 4 of its lowest paths, and a lower one may exist. Moves between sites, of the spectators too, are taken to be faster than the step.", "known_errors": ["Against 15 barriers of small molecules on Ru, Rh, Ir and NiAl, derived from measurements (three are those of functionals that match molecular beams, one of them RPBE), the mean absolute error was 0.41 eV (46% of the mean size) in rev-vdW-DF2, 0.50 (55%) in r²SCAN+rVV10, 0.35 (39%) in optB88-vdW and 0.16 (18%) in RPBE. On average rev-vdW-DF2 put the 7 from the gas 0.56 eV (77%) too low, the 5 splittings on the surface 0.29 eV (31%) too low and the 3 recombinations 0.28 eV (22%) too high. In rev-vdW-DF2, 29 differences between them of over 0.2 eV (0.87 on average) were 58% off, and 86% had the right sign. So rev-vdW-DF2 missed our pass mark (0.2 eV and 25%, with differences under 50% off and 85% right in sign). RPBE met it. Trends between faces are barely tested. No measured case had a halogen, a precursor or a large ligand, or was on Mo or a silicide.", "In all 26 whole reactions that were checked against tabulated enthalpies (of metal halides, carbonyls and RuO₄), all four methods put the way from the gaseous precursor to the film too far uphill, by a mean 1.6 to 1.9 eV a molecule (47% to 57% of the mean size). Their spread doesn't show this error, and how it's shared among the steps is unknown.", "That check is of clean faces. Among spectators only two values were checked, water's binding among O on Ru and CO's barrier to burning among O on Rh (with 0.44 of a layer, against the measured 0.5), and the mean absolute error was 0.18 eV (20% of the mean size) in rev-vdW-DF2, 0.33 (37%) in r²SCAN+rVV10, 0.18 (21%) in optB88-vdW and 0.27 (30%) in RPBE. These are too few for a pass.", "A lower arrangement may exist. A fragment that is no step's reactant has seldom had such a start.", "Of 161 random states and tops on covered faces, a search twice as long from another seed found one lower by over 0.1 eV for 29 (18%), by 1.12 eV at most, and only a higher one for 25. It found one for 1 of the 2 that had none.", "In 14 random cases with no spin in the narrower cells, VASP's r²SCAN+rVV10 gave the saddles' heights over their two ends within 0.008 eV of this program's on average (1.0% of their mean size), and 0.04 eV at worst."], "outcome": "On the lowest proposed path DFT couldn't converge this step's saddle, so the barrier is only an estimate, which may be too high or too low. The top is no stationary point: DFT relaxed it with its reacting coordinates held where PET-MAD's path was highest, and with springs on any other bond within the adsorbate that was about to part. ", "top_above_the_reactants_eV": {"clean": {"rev-vdW-DF2": 0.08, "r²SCAN+rVV10": 0.08, "optB88-vdW": 0.11, "RPBE": 0.29}}, "top_above_the_free_molecule_eV": {"clean": {"rev-vdW-DF2": -0.89, "r²SCAN+rVV10": -1.36, "optB88-vdW": -1.02, "RPBE": 0.02}}, "in_rev-vdW-DF2": {"apart": {"WF6*": "F to 1 Si (×2)"}, "at_the_top": {"bonds_to_the_slab_Å": {"W1–Si(s)": [2.66], "F5–Si(s)": [1.82], "F7–Si(s)": [1.65]}, "own_bonds_Å": {"W1–F2": 1.86, "W1–F3": 1.87, "W1–F4": 1.84, "W1–F5": 2.17, "W1–F6": 1.86}, "bader_charge_e": -1.46, "bader_charges_e": {"W1": 2.55, "F2": -0.61, "F3": -0.58, "F4": -0.55, "F5": -0.81, "F6": -0.6, "F7": -0.86}, "work_function_eV": {"the_layer_alone": 4.82, "with_it": 5.18}, "moment_of_the_cell_μB": 0.28, "wavenumbers_cm-1": "22i 18 44 81 92 101 120 141 172 193 203 213 223 262 331 427 569 615 651 656 689", "to_the_nearest_spectators_Å": ["F7–H(l) 2.37", "F6–H(l) 2.86", "F7–H(l) 2.93"], "structure_Å": "W1 0.00 0.00 2.68; F2 1.56 0.97 2.34; F3 1.06 -1.05 3.81; F4 -0.76 1.18 3.88; F5 -1.57 1.05 1.62; F6 -1.15 -1.45 2.53; F7 1.58 -1.98 1.51; Si(s) -0.63 0.54 0.15; Si(s) 1.85 -2.23 -0.10; H(l) 3.56 -1.27 0.43; H(l) -3.07 -1.15 0.44; H(l) 0.12 -4.29 0.45"}}, "notes": ["On the clean face, the saddle's mode hardly changes the reacting W–F distance, so it's mainly another motion, such as a turn, a slide or an approach to the slab.", "The two faces' tops are bound in unlike ways, so their difference includes a change of path.", "In RPBE the reactant lies above the free molecule at this structure, so barriers and rates from that state mean little there."], "doubts": ["The barrier to getting through the layer from the gas has no estimate here, and may be what limits this step."], "run_times": ["a search for a fragment's layers with the learned potential PET-MAD (113 atoms): 2,451 s on 16 vCPUs (AMD EPYC).", "anneals by molecular dynamics, and relaxations with a learned potential, and not DFT (93 atoms): 118 s on one shared H100.", "relaxations with a learned potential, and not DFT (93 atoms): 2 s on one shared H100.", "rev-vdW-DF2 relaxation of a slab in our DFT code, 5 runs (93 atoms): 58 to 148 s each on 16 vCPUs (AMD EPYC, Intel Xeon).", "rev-vdW-DF2 single point on a slab in our DFT code, with a search for lower electronic states, 4 runs (93 to 100 atoms): 25 to 357 s each on 16 vCPUs (AMD EPYC, Intel Xeon).", "a search for a fragment's poses with the learned potential PET-MAD (91 atoms): 800 s on 16 vCPUs (AMD EPYC).", "a search for a step's saddles with the learned potential PET-MAD, 2 runs (91 to 100 atoms): 2,045 to 2,874 s each on 16 vCPUs (AMD EPYC, Intel Xeon).", "a search for a fragment's poses among spectators with the learned potential PET-MAD (100 atoms): 491 s on 16 vCPUs (Intel Xeon).", "rev-vdW-DF2 search for a saddle and its ends in our DFT code, with the learned potential PET-MAD choosing the steps (100 atoms): 6,626 s on 16 vCPUs (AMD EPYC).", "r²SCAN+rVV10 single point on a slab in our DFT code, with a search for lower electronic states, 2 runs (93 to 100 atoms): 112 to 2,968 s each on 16 vCPUs (AMD EPYC, Intel Xeon).", "optB88-vdW single point on a slab in our DFT code, with a search for lower electronic states, 2 runs (93 to 100 atoms): 31 to 1,053 s each on 16 vCPUs (AMD EPYC, Intel Xeon).", "RPBE single point on a slab in our DFT code, with a search for lower electronic states, 2 runs (93 to 100 atoms): 34 to 2,070 s each on 16 vCPUs (AMD EPYC, Intel Xeon).", "rev-vdW-DF2 force constants of an adsorbate by finite differences in our DFT code, 2 runs (100 atoms): 370 to 477 s each on 16 vCPUs (AMD EPYC)."]}